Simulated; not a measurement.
{"formula": "Tl2CaMnI6", "space_group": "R3", "property": "altermagnetism and spin splitting", "method": {"name": "r²SCAN+U+rVV10 (U = 1.7 eV on Mn)", "program": "dft", "known_error": "Its classing of a given order agreed with a second analysis for all 137 antiferromagnets in our tests, so it is as sure as the calculated order and structure."}, "notes": ["In the calculated order, spins are opposed in all of the Mn–Mn pairs at 8.21 Å and in none at 8.25 Å. The real crystal's pattern can be another.", "The values leave out spin–orbit coupling.", "The remaining notes are on the crystal's structure and ground state.", "In our tests on five chlorides and bromides, the gap in r²SCAN with a U was up to 1.5 eV too narrow.", "With spin–orbit coupling a gap in r²SCAN+U+rVV10 is usually too narrow, so it needn't be nearer the real one than the gap without.", "r²SCAN+U+rVV10 can choose the wrong magnetic order, or give one to a crystal that really has none."], "caution": "The crystal's structure or ground state is in some doubt; see the notes after the results.", "values": {"is_altermagnet": false, "largest_spin_moment_within_a_sphere_μB": 4.62}, "structure": {"cell": {"a": 8.247, "c": 20.067}, "sites": [["Tl", "3a", 0, 0, 0], ["Tl", "3a", 0, 0, 0.4982], ["Ca", "3a", 0, 0, 0.2166], ["Mn", "3a", 0, 0, 0.716], ["I", "9b", 0.0085, 0.4158, 0.4609], ["I", "9b", 0.0854, 0.7337, 0.2973]], "relaxed_in": "r²SCAN+U+rVV10 (U = 1.7 eV on Mn)", "starting_structure": "a calculated one from the Alexandria database"}, "ground_state": {"method": "r²SCAN+U+rVV10", "program": "dft", "energy_above_hull_meV_per_atom": 61, "magnetic_order": "antiferromagnetic"}, "notes_on_the_results": {"notes": ["It isn't an altermagnet, since a translation takes one spin's atoms to the other's, which makes the two spins' bands the same at every k-point. None of the orders that were searched is one.", "The remaining notes are on the crystal's structure and ground state.", "The spins lie 8.2 Å or more apart and hardly couple, so they would be paramagnetic at all but the lowest temperatures.", "The ground state's band edges weren't searched for again with spin–orbit coupling, so its gap with that may be too wide."]}}